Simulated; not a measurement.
{"reaction": "[Pd(H₂O)₄]²⁺ + C₃H₃N₂⁻ ⇌ [Pd(C₃H₄N₂)(OH)(H₂O)₂]⁺ + H₂O", "what": "Binding of C₃H₃N₂⁻, to give Pd(II) with 1 × pyrazole, at a net charge of +1", "ligand": {"name": "pyrazole", "as_a_neutral_molecule": "C₃H₄N₂", "SMILES_without_its_movable_protons,_and_with_its_donors_numbered": "c1cc[n-:1][n:2]1"}, "about": "An equilibrium in water at 25 °C and infinite dilution, of the sort that decides what wet etches, cleans and polishes dissolve and keep in solution. A complex here has one central atom, and is given in its lowest form found, with whatever number of bound waters that has. Ions and ligands are crossed to fill series, so many of these species would really precipitate, polymerise or react further, or form too slowly to be seen, and none of that is considered.", "series": ["Binding of C₃H₃N₂⁻, to give M(II) with 1 × pyrazole, at a net charge of +1", "Binding of L, with a charge of −1, to give Pd(II) with 1 × L, at a net charge of +1", "Binding of C₃H₃N₂⁻, to give Pd(II) with n × pyrazole, at a net charge of +2 − n"], "method": {"solvent": "There are two models of the water, both inside a continuum. The fuller one gives each solute 12 explicit outer waters, beyond any that are bound to its centre. The other has no outer waters. The continuum has no hydrogen bonds, and hydrates small or highly charged ions too weakly, so without outer waters a reaction that neutralises charge is often too favourable by many powers of ten.", "structures": "The learned potential OrbMol-v2, with a cheap continuum and corrections from DFT, searched the number of bound waters, the donors, the protons' places, the shape and the conformation. The lowest forms were then relaxed in B3LYP-D4 by PySCF, in C-PCM water with SMD's radii, with def2-SVP on H to F, def2-TZVP on heavier atoms (less the main groups' f functions), and diffuse functions on N, chalcogens and halogens. They were ranked by their free energy in ωB97M-V, the main method, less 8 kJ/mol for each bound water, which is our estimate of its gain from outer waters. The lowest was given outer waters, as were any close second and any likely form with one or two more bound waters, which may last only among outer ones. The lowest of those was then taken, by that method and the potential's vibrations, or by DFT's own where those were in doubt. It's used in every method. The model with no outer waters uses the form from which that cluster was begun, which needn't be its own lowest. Except under its clusters, a species is described below as it is with no outer waters.", "outer_waters": "The learned potential searched about 250 arrangements of the outer waters on that form, and B3LYP-D4 relaxed the whole of the likeliest cluster in which the solute keeps its protons and ligands. Its vibrations are from one-sided differences of DFT's forces, less the potential's estimate of their anharmonic error. A solute X has the chemical potential of X(H₂O)₁₂, less that of (H₂O)₁₂ at a twelfth of the liquid's concentration. One minimum so stands for the liquid's many arrangements. Bound waters may come off as it relaxes, which leaves more than 12 outer ones, and those further ones are subtracted at water's own chemical potential. The solute's conformation isn't searched again among the waters, so it may keep an inner hydrogen bond that they would really open. A free ligand, or an ion with only water's ligands, usually has the mean of two or three independent searches. Any CCSD(T) value with outer waters is ωB97M-V's, plus what CCSD(T) changes in the reaction without them, in which each proton is for this counted as H₃O⁺ less H₂O. There is none if a species has another form among the waters.", "free_energies": "All methods share the terms for nuclear motion: a rigid rotor with B3LYP-D4's unscaled harmonic vibrations, from differences of its forces, with Grimme's free-rotor entropy for modes under about 100 cm⁻¹. Small imaginary wavenumbers, which waters' nearly free turns often give, count as real. The terms include the spin's multiplicity and the symmetry number, which for a complex and its clusters is that of its donors on the nearest ideal polyhedron, halved if it's chiral and its ligand isn't. A linear complex has the whole molecule's, if that is larger. Other forms, conformers and orbital degeneracy aren't counted. Solutes are at 1 mol/L, and water is the pure liquid.", "energies": "Final energies are single points by PySCF, in the def2-TZVPD basis with density fitting, in SMD's continuum of water at 25 °C, with SMD18's radii for Br and I and at least 2 Å for each metal. Elements past Kr have def2's scalar-relativistic core potentials, and there is no other relativity, no spin–orbit coupling and no counterpoise correction. The second continuum is C-PCM, with 1.2 times the van der Waals radii (1.32 Å for H, and at least 2.4 Å for metals) and no surface tensions. The values in a vacuum are on the same structures. There most ions with two or more negative charges don't bind their last electrons, which only the basis holds in. CCSD(T) is a composite estimate of its basis limit in a vacuum, with ωB97M-V's solvation energy added: Hartree–Fock in quadruple zeta, MP2's correlation extrapolated from triple and quadruple zeta (both by PySCF), and Psi4's DLPNO-CCSD(T) less its local MP2 in triple zeta, with its normal cut-offs, but for a tight one on pairs and looser ones on triples. The bases are jun-cc-pV(n+d)Z for H, B to F and Al to Cl, cc-pwCVnZ for the d block, and aug-cc-pwCVnZ less its highest diffuse shell for the heavier p block, with core potentials from Cu on. The d block's outer cores and the heavier p block's d shells are correlated, and other cores are frozen. On 14 small reactions of ours, the local approximation was 0.014 eV (0.6% of their mean size) from canonical CCSD(T) on average, and at most 0.04 eV (3%), and bound every complex a little too weakly.", "water": "With outer waters, a water molecule's chemical potential is the step from (H₂O)₁₂ to (H₂O)₁₃, by the means of about 16 searches of each. Without them, it's that of one molecule in the continuum, at 55.34 mol/L.", "properties": "Charges, spins and Wiberg's bond orders are of ωB97M-V's orbitals in SMD, in intrinsic atomic orbitals that are built on the free atoms' Hartree–Fock orbitals. The frontier levels are that calculation's too, where the lowest empty one is often a diffuse state, and the dipole is about the centre of mass.", "tests": "Of 464 species that were searched again with twice the starts, 13 came out over 14 kJ/mol lower with outer waters, which is 2.5 powers of ten in a constant, and 13 as much higher. The largest fall was 25 kJ/mol. Of 925 searches of outer waters on ions that had several, 1 ended over 25 kJ/mol above their middle one, or the lower of two. Such a stray is left out, but wouldn't be noticed in a complex with a ligand, which nearly always has only one. In 189 reactions with no outer waters, ωB97M-V/def2-QZVPPD was 2.9 kJ/mol from the main method on average (4.2% of their free energies' mean size). In 189 reactions with no outer waters, ωB97M-V by Psi4 was 0.9 kJ/mol from the main method on average (1.3% of their free energies' mean size).", "runs": "The runs below include those on rival forms, whose warnings needn't apply to the forms that are used."}, "doubts": ["Some of these results are doubtful; see the notes after them."], "results": [{"model": "with 12 outer waters", "equation": "[Pd(H₂O)₄]²⁺ + C₃H₃N₂⁻ ⇌ [Pd(C₃H₄N₂)(OH)(H₂O)₂]⁺ + H₂O", "known_error": "Against 553 binding constants that were measured, or follow from measured constants, ωB97M-V's values with 12 outer waters were 2.5 powers of ten off on average (50% of their mean size), with a mean error of +1.8. The other methods' average misses were: PBE0-D3(BJ) 3.3, r²SCAN-D4 2.9, CCSD(T) 2.5 (on 131). Between like-charged cases that differ only in the ion or the ligand, the 2741 changes were off by 67% of their measured mean size, and 92% of the 1754 of a power of ten or more had the right sign. Within one oxidation state, the 2708 changes were off by 67% of their measured mean size, and 92% of the 1736 of a power of ten or more had the right sign. The check of ωB97M-V, whose marks were 2 powers of ten, 50% and 85%, was missed. For the 270 with a ligand that we class, like this one, as binding by one donor, the mean error was +0.3, with a standard deviation of 1.9. For the 137 with this case's charges, the mean error was +1.3, with a standard deviation of 2.0. For the 11 with this ion, the mean error was +0.3, with a standard deviation of 1.9. Too few have this ligand to give an error for those.", "scatter": "Independent searches of one solute's outer waters scatter by about 6 kJ/mol, which here is a standard deviation of about 1.3 in the value.", "log₁₀ K of binding": {"ωB97M-V": 19.9, "PBE0-D3(BJ)": 20.2, "r²SCAN-D4": 20.4, "CCSD(T)": 21.8}, "agreement": "The 4 methods agree in sign, and span 1.9, or 10% of ωB97M-V's value. They share the structures and the model of the water, whose errors aren't in that spread."}, {"model": "with no outer waters", "equation": "[Pd(H₂O)₄]²⁺ + C₃H₃N₂⁻ ⇌ [Pd(C₃H₄N₂)(OH)(H₂O)₂]⁺ + H₂O", "known_error": "Against 553 binding constants that were measured, or follow from measured constants, ωB97M-V's values with no outer waters were 9.3 powers of ten off on average (185% of their mean size), with a mean error of +9.3. The other methods' average misses were: PBE0-D3(BJ) 10.0, r²SCAN-D4 10.1, LC-ωPBE-D3(BJ) 10.4, CCSD(T) 9.1 (on 188). Between like-charged cases that differ only in the ion or the ligand, the 2741 changes were off by 121% of their measured mean size, and 93% of the 1754 of a power of ten or more had the right sign. Within one oxidation state, the 2708 changes were off by 120% of their measured mean size, and 93% of the 1736 of a power of ten or more had the right sign. The check of ωB97M-V, whose marks were 2 powers of ten, 50% and 85%, was missed. For the 270 with a ligand that we class, like this one, as binding by one donor, the mean error was +6.9, with a standard deviation of 5.1. For the 137 with this case's charges, the mean error was +7.7, with a standard deviation of 4.2. For the 11 with this ion, the mean error was +6.0, with a standard deviation of 3.2. Too few have this ligand to give an error for those.", "log₁₀ K of binding": {"ωB97M-V": 30.5, "PBE0-D3(BJ)": 32.9, "r²SCAN-D4": 33.5, "LC-ωPBE-D3(BJ)": 32.9, "CCSD(T)": 32.3}, "agreement": "The 5 methods agree in sign, and span 3.0, or 10% of ωB97M-V's value. They share the structures and the model of the water, whose errors aren't in that spread.", "in_another_continuum": {"ωB97M-V in C-PCM": 36.9}}], "free_energy's_parts_kJ_per_mol": {"ωB97M-V energy in a vacuum": -1110.3, "ωB97M-V SMD solvation": 924.6, "B3LYP-D4 nuclear motion, with spin and symmetry": 11.6, "total with no outer waters": -174.1, "ωB97M-V change to the model with outer waters": 60.3, "total with 12 outer waters": -113.8}, "species": [{"species": "[Pd(H₂O)₄]²⁺", "spin": "singlet", "spins_tried": ["singlet"], "coordination_number": 4, "shape": "square planar", "bonds_to_the_centre": [{"donor": "H₂O", "B3LYP-D4_lengths_Å": [2.037, 2.037, 2.039, 2.039], "ωB97M-V_bond_orders": [0.34, 0.34, 0.33, 0.33]}], "ωB97M-V_charges_e": {"Pd": 1.11, "H₂O, on average": 0.22}, "most_positive_proton": {"on": "O", "ωB97M-V_charge_e": 0.457, "B3LYP-D4_bond_length_Å": 0.976}, "ωB97M-V_levels_eV": {"highest filled": -11.048, "lowest empty": -1.159}, "ωB97M-V_dipole_D": 3.67, "ωB97M-V_SMD_solvation_energy_kJ_per_mol": -980.7, "CCSD_T1_diagnostic": 0.0158, "B3LYP-D4_zero_point_energy_kJ_per_mol": 270.7, "B3LYP-D4_symmetric_stretch_of_the_bonds_to_the_centre_cm⁻¹": 446, "symmetry_number": 8, "searched": {"relaxations by the learned potential": 264, "constitutions ranked by DFT": 4, "forms that DFT began to relax": 5}, "its_clusters_with_outer_waters": [{"hydrogen_bonds_given_to_the_outer_waters": 8, "hydrogen_bonds_taken_from_them": 2, "ωB97M-V_charge_on_them_e": 0.71, "B3LYP-D4_bonds_to_the_centre_Å": {"H₂O": [2.032, 2.036, 2.036, 2.044]}, "ωB97M-V_chemical_potential_less_that_with_no_outer_waters_kJ_per_mol": -66.3}, {"hydrogen_bonds_given_to_the_outer_waters": 8, "hydrogen_bonds_taken_from_them": 2, "ωB97M-V_charge_on_them_e": 0.65, "B3LYP-D4_bonds_to_the_centre_Å": {"H₂O": [2.03, 2.038, 2.04, 2.048]}, "ωB97M-V_chemical_potential_less_that_with_no_outer_waters_kJ_per_mol": -47.0}, {"hydrogen_bonds_given_to_the_outer_waters": 8, "hydrogen_bonds_taken_from_them": 2, "ωB97M-V_charge_on_them_e": 0.74, "B3LYP-D4_bonds_to_the_centre_Å": {"H₂O": [2.034, 2.034, 2.035, 2.043]}, "ωB97M-V_chemical_potential_less_that_with_no_outer_waters_kJ_per_mol": -60.4}]}, {"species": "C₃H₃N₂⁻", "spin": "singlet", "ωB97M-V_most_negative_donor's_charge_e": -0.42, "ωB97M-V_levels_eV": {"highest filled": -8.296, "lowest empty": 1.529}, "ωB97M-V_dipole_D": 5.04, "ωB97M-V_SMD_solvation_energy_kJ_per_mol": -266.8, "CCSD_T1_diagnostic": 0.0121, "B3LYP-D4_zero_point_energy_kJ_per_mol": 150.2, "symmetry_number": 2, "searched": {"relaxations by the learned potential": 132, "constitutions ranked by DFT": 1, "forms that DFT began to relax": 1}, "its_clusters_with_outer_waters": [{"hydrogen_bonds_given_to_the_outer_waters": 0, "hydrogen_bonds_taken_from_them": 4, "ωB97M-V_charge_on_them_e": -0.35, "ωB97M-V_chemical_potential_less_that_with_no_outer_waters_kJ_per_mol": -16.6}, {"hydrogen_bonds_given_to_the_outer_waters": 0, "hydrogen_bonds_taken_from_them": 4, "ωB97M-V_charge_on_them_e": -0.35, "ωB97M-V_chemical_potential_less_that_with_no_outer_waters_kJ_per_mol": -19.3}, {"hydrogen_bonds_given_to_the_outer_waters": 0, "hydrogen_bonds_taken_from_them": 4, "ωB97M-V_charge_on_them_e": -0.35, "ωB97M-V_chemical_potential_less_that_with_no_outer_waters_kJ_per_mol": -20.1}]}, {"species": "[Pd(C₃H₄N₂)(OH)(H₂O)₂]⁺", "spin": "singlet", "spins_tried": ["singlet"], "coordination_number": 4, "shape": "square planar", "opposite_each_other": ["H₂O and OH", "H₂O and ring N of C₃H₄N₂"], "bonds_to_the_centre": [{"donor": "ring N of C₃H₄N₂", "B3LYP-D4_lengths_Å": [1.994], "ωB97M-V_bond_orders": [0.44]}, {"donor": "OH", "B3LYP-D4_lengths_Å": [1.971], "ωB97M-V_bond_orders": [0.54]}, {"donor": "H₂O", "B3LYP-D4_lengths_Å": [2.09, 2.109], "ωB97M-V_bond_orders": [0.24, 0.23]}], "ωB97M-V_charges_e": {"Pd": 0.97, "C₃H₄N₂": 0.26, "H₂O, on average": 0.16, "OH": -0.56}, "the_ligands'_movable_protons_are_on": {"ring N": 1}, "most_positive_proton": {"on": "O", "ωB97M-V_charge_e": 0.446, "B3LYP-D4_bond_length_Å": 0.974}, "ωB97M-V_levels_eV": {"highest filled": -9.663, "lowest empty": 0.069}, "ωB97M-V_dipole_D": 7.77, "ωB97M-V_SMD_solvation_energy_kJ_per_mol": -292.2, "CCSD_T1_diagnostic": 0.0184, "B3LYP-D4_zero_point_energy_kJ_per_mol": 360.7, "symmetry_number": 1, "searched": {"relaxations by the learned potential": 352, "constitutions ranked by DFT": 18, "forms that DFT began to relax": 9}, "B3LYP-D4_harmonic_wavenumbers_cm⁻¹": "40 81 91 127 143 155 173 193 211 234 280 285 390 408 537 566 588 614 648 728 740 744 778 892 910 922 936 960 1049 1079 1128 1218 1284 1405 1446 1518 1554 1589 1602 3266 3275 3284 3442 3713 3724 3767 3784 3795", "B3LYP-D4_atoms_Å": "Pd 0.000 0.000 0.000; C 2.852 0.931 2.798; C 3.436 1.676 1.776; C 2.595 1.500 0.665; N 1.574 0.701 1.005; N 1.741 0.366 2.292; H 3.143 0.765 3.833; H 4.348 2.266 1.827; H 2.675 1.901 -0.343; O -1.641 -0.787 -1.027; O -0.467 -1.011 1.626; O 0.590 1.010 -1.756; H 0.002 0.829 -2.509; H -2.120 -1.447 -0.494; H -1.388 -0.792 1.843; H 0.600 1.978 -1.659; H 1.031 -0.252 2.703; H -2.303 -0.113 -1.263", "its_clusters_with_outer_waters": [{"hydrogen_bonds_given_to_the_outer_waters": 5, "hydrogen_bonds_taken_from_them": 2, "ωB97M-V_charge_on_them_e": 0.26, "B3LYP-D4_bonds_to_the_centre_Å": {"ring N of C₃H₄N₂": [2.0], "OH": [1.995], "H₂O": [2.063, 2.071]}, "ωB97M-V_chemical_potential_less_that_with_no_outer_waters_kJ_per_mol": -25.3}], "the_first_cluster's_B3LYP-D4_atoms_Å": "Pd 0.000 0.000 0.000; C 2.569 0.319 3.194; C 3.375 1.036 2.314; C 2.674 1.044 1.096; N 1.523 0.374 1.241; N 1.472 -0.057 2.510; H 2.695 0.051 4.241; H 4.339 1.492 2.525; H 2.934 1.489 0.139; O -1.594 -0.354 -1.261; O -0.937 -0.802 1.569; O 1.028 0.871 -1.573; H 1.105 0.227 -2.330; H -2.193 -1.074 -0.902; H -1.492 -1.531 1.246; H 0.477 1.639 -1.915; H 0.643 -0.591 2.791; H -2.152 0.487 -1.289; O -1.591 -0.231 -4.101; H -1.535 -0.249 -3.123; H -1.266 0.656 -4.380; O -3.143 -2.147 -0.103; H -3.842 -1.552 0.279; H -3.614 -2.800 -0.643; O -2.791 0.857 2.397; H -2.805 0.864 3.365; H -2.040 0.239 2.124; O -2.881 1.883 -1.507; H -3.647 1.793 -2.106; H -3.113 2.373 -0.676; O -2.877 3.144 0.863; H -2.836 2.372 1.475; H -1.936 3.401 0.729; O 1.180 -0.825 -3.667; H 1.352 -1.743 -3.406; H 0.247 -0.817 -3.971; O -0.498 2.874 -2.378; H -0.485 2.810 -3.362; H -1.400 2.557 -2.127; O -4.828 -0.332 1.014; H -4.154 0.144 1.562; H -5.102 0.310 0.342; O -4.155 1.046 -3.863; H -4.935 0.518 -4.094; H -3.381 0.454 -4.001; O -0.820 2.295 -5.026; H -0.229 2.404 -5.786; H -1.695 2.681 -5.291; O -3.366 3.132 -5.489; H -3.569 3.971 -5.049; H -3.763 2.435 -4.912; O -0.162 3.738 0.316; H 0.353 3.019 0.714; H -0.132 3.554 -0.645"}], "notes_on_the_results": {"doubts": ["[Pd(H₂O)₄]²⁺: In a cluster with outer waters: It has an imaginary wavenumber of 133i cm⁻¹, which was counted as real, so it may not be a minimum."]}, "run_times": ["a search by a learned potential (OrbMol-v2, with a cheap continuum), with single points by B3LYP-D4 in C-PCM water in PySCF, 3 runs (3 to 13 atoms): 18 to 76 s each on 8 vCPUs (AMD EPYC).", "relaxation of the likeliest forms by B3LYP-D4 in C-PCM water, in PySCF, 3 runs (3 to 13 atoms): 17 to 424 s each on 4 vCPUs (AMD EPYC).", "a search by a learned potential (OrbMol-v2, with a cheap continuum), with single points and forces by B3LYP-D4 in C-PCM water in PySCF, 3 runs (13 to 21 atoms): 104 to 402 s each on 8 vCPUs (AMD EPYC, Intel Xeon).", "vibrations by B3LYP-D4 in C-PCM water, in PySCF, 3 runs (3 to 13 atoms): 5 to 297 s each on 4 vCPUs (AMD EPYC).", "def2-TZVPD single points in PySCF, in four functionals in SMD water, and in ωB97M-V also in C-PCM and a vacuum, 9 runs (3 to 18 atoms): 11 to 539 s each on 4 vCPUs (AMD EPYC, Intel Xeon).", "a search of outer waters by a learned potential (OrbMol-v2, with a cheap continuum), 7 runs (44 to 54 atoms): 503 to 1,026 s each on 32 vCPUs (AMD EPYC, Intel Xeon).", "relaxation with outer waters by B3LYP-D4 in C-PCM water, in PySCF, 7 runs (44 to 54 atoms): 412 to 1,097 s each on 16 vCPUs (AMD EPYC, Intel Xeon).", "vibrations with outer waters by B3LYP-D4 in C-PCM water, in PySCF, 11 runs (44 to 54 atoms): 1,059 to 2,315 s each on 32 vCPUs (AMD EPYC, Intel Xeon).", "def2-TZVPD single points in PySCF, in three functionals in SMD water, 7 runs (44 to 54 atoms): 518 to 1,221 s each on 16 vCPUs (AMD EPYC, Intel Xeon).", "relaxation of the likeliest forms by B3LYP-D4 in C-PCM water, in PySCF (18 atoms): 840 s on 8 vCPUs (AMD EPYC).", "vibrations by B3LYP-D4 in C-PCM water, in PySCF (18 atoms): 293 s on 16 vCPUs (Intel Xeon)."]}